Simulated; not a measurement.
{"formula": "Rb3Pu3SnTe8", "space_group": "R-3m", "property": "orbital make-up of the electronic states", "method": {"name": "r²SCAN+rVV10, with Löwdin's projections of the states", "program": "our DFT code", "known_error": "In our tests on 61 crystals, our DFT code and VASP agreed within 0.05 eV on a centre and 1 point on a share nine times in ten, but another choice of orbitals often changes a share by 10 to 60% of itself, and typically moves a centre by 0.1 eV, or by 0.3 for an early metal's d and 0.7 for a metal's p."}, "notes": ["Our DFT code projects the states on free atoms' orbitals, made orthogonal by Löwdin's method, and our own script averages over energy, so counts and shares are approximate.", "A shell's centre is the mean energy of the middle 80% of its filled states, over all its element's atoms, and its marks are the means around their 10% and 90% points. Its count includes its share of the bonds, so a formally empty shell has one too.", "In reality the 5f states of Pu are much changed by spin–orbit coupling and by correlation, which are left out, so their figures are only a rough guide.", "Densities of states are of both spins, and are converged to about 5%, except beside narrow peaks and in dips. Those at the Fermi level are averaged over about 0.1 eV, so beside a steep edge they take in its tail.", "The empty d shell of Rb isn't projected on, though those of Ca, Sr and Ba are. So the other atoms' figures take in part of that weight, and can read up to about a fifth higher than they would beside one of those three.", "The rest of the states lies in shells that aren't named, such as most elements' outer s, or in no orbital, as between the atoms. Most metals' empty p shells aren't projected on, so their neighbours' counts and shares take in part of that weight.", "The d shell of Pu is wide enough to take in part of the neighbours' states, so its weight in the filled states and at the Fermi level can be too high.", "These states are calculated without spin–orbit coupling, which would split Rb 4p, Sn 5p and Te 5p.", "The remaining notes are on the crystal's structure and ground state.", "A partly filled 5f shell has several states in r²SCAN, and a calculation can end in one that is up to 0.1 eV per atom above the lowest, with another gap and another ranking of the magnetic orders. In our tests, r²SCAN's volumes for metals with moments on plutonium ran from 6% too small to 10% too large.", "The ground state's moments on plutonium are the spins alone, without the orbital moments that spin–orbit coupling brings. The real moments on plutonium, and their order, may be quite different, and in many such metals they vanish.", "DFT can miss strong correlation in the 5f bands of plutonium, so the real states at the Fermi level may be quite different.", "r²SCAN+rVV10 can give a metal moments that are too large, or that the real one lacks, and can choose the wrong order."], "caution": "The crystal's structure or ground state is in some doubt; see the notes after the results.", "values": {"filled_shells": {"Rb 4p": {"electrons_per_atom": 6.0, "centre_eV": -11.45, "lower_mark_eV": -11.6, "upper_mark_eV": -11.0}, "Pu 6d": {"electrons_per_atom": 2.1, "centre_eV": null, "lower_mark_eV": null, "upper_mark_eV": -1.2}, "Pu 5f": {"electrons_per_atom": 5.3, "centre_eV": -1.02, "lower_mark_eV": -1.9, "upper_mark_eV": -0.2}, "Sn 5s": {"electrons_per_atom": 1.6, "centre_eV": -6.81, "lower_mark_eV": -10.9, "upper_mark_eV": -2.5}, "Sn 5p": {"electrons_per_atom": 2.1, "centre_eV": null, "lower_mark_eV": null, "upper_mark_eV": -1.9}, "Te 5s": {"electrons_per_atom": 1.7, "centre_eV": -10.39, "lower_mark_eV": -11.2, "upper_mark_eV": -9.0}, "Te 5p": {"electrons_per_atom": 4.5, "centre_eV": -1.9, "lower_mark_eV": -3.2, "upper_mark_eV": -0.9}}, "states_at_the_fermi_level_per_eV_per_atom": 0.63, "mean_states_per_eV_per_atom_in_ranges_from_the_fermi_level": {"−1.5 to 0 eV": 1.15, "−0.3 to 0 eV": 0.63, "0 to 0.3 eV": 0.26, "0 to 1.5 eV": 0.36}, "shares_at_the_fermi_level_percent": {"Pu 5f": 83, "Te 5p": 10, "Pu 6d": 3, "Sn 5s": 3, "the rest": 1}, "states_at_the_fermi_level_per_eV_per_atom_of_its_element": {"Pu 6d": 0.1, "Pu 5f": 2.59, "Sn 5s": 0.27, "Sn 5p": 0.031, "Te 5s": 0.002, "Te 5p": 0.11}}, "structure": {"cell": {"a": 9.014, "c": 25.573}, "sites": [["Rb", "9d", 0.5, 0, 0.5], ["Pu", "9e", 0.5, 0, 0], ["Sn", "3a", 0, 0, 0], ["Te", "6c", 0, 0, 0.2651], ["Te", "18h", 0.1705, 0.8295, 0.6013]], "relaxed_in": "r²SCAN+rVV10", "starting_structure": "a calculated one from the Alexandria database"}, "ground_state": {"method": "r²SCAN+rVV10", "program": "our DFT code", "energy_above_hull_meV_per_atom": 55, "magnetic_order": "ferromagnetic", "kind_of_order_is_decided_in_this_method": false}, "notes_on_the_results": {"notes": ["Part of Pu 6d lies far down, among the s bands, which pull its lower mark down to −10.5 eV, and can pull its centre too, which comes out at −3.50 eV, so neither is given as a value.", "Part of Sn 5p lies far down, among the s bands, which pull its lower mark down to −10.4 eV, and can pull its centre too, which comes out at −3.95 eV, so neither is given as a value.", "Energies are from the Fermi level, and states are counted down to −12 eV, or −17 for Rb 4p, Pu 6d, Sn 5s, Sn 5p, Te 5s and Te 5p. A shell may have gaps between its marks, so its centre is a mean and needn't be a level. Weight in a distant band can pull a mark far out, and the centre too.", "Within 1.5 eV of the Fermi level the density of states, per eV and atom and averaged over about 0.1 eV, is highest (2.00) at −1.05 eV. It stays above half of that from −2.28 to −0.68 eV, which reaches beyond those 1.5 eV. Unaveraged, it is under 0.002, as in a gap or a very light band, from about +0.98 to +1.58 eV.", "The remaining notes are on the crystal's structure and ground state.", "The magnetic order is undecided, since the lowest states are too close to rank with confidence."]}, "run_times": {"this_property": ["Our DFT code, r²SCAN+rVV10 single point with density of states (15 atoms, 5×5×5 k-mesh, 9×9×9 k-mesh for the density of states, spin-polarised): 2.3 min on 16 vCPUs (Intel Xeon)."]}}